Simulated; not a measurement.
{"formula": "Zr5AgIn3", "space_group": "P6_3/mcm", "property": "Bader charges", "method": {"name": "r²SCAN, with Bader's analysis of the density", "program": "our DFT code", "known_error": "In our tests on over 100 crystals, our DFT code's and VASP's mean charges of an element differed by 0.01 e in the median, and by about 0.3 e at most, in perchlorates, where our DFT code's match a calculation with all the electrons."}, "notes": ["Sites are numbered by element in the order of the structure's list, and are given only where an element's atoms differ by 0.05 e or more.", "A Bader charge is not an oxidation state: in a salt it's usually smaller, and in an alloy it also counts how the atoms share the space.", "Our own script averages the atoms' charges, and gives any maximum of the density on a bond between two like atoms of a non-metal or metalloid to those atoms.", "Electrons between the atoms, as in an electride, count as an atom's unless the density has a maximum there."], "structure": {"cell": {"a": 8.759, "c": 5.948}, "sites": [["Zr", "4d", "1/3", "2/3", 0], ["Zr", "6g", 0.2986, 0, 0.25], ["Ag", "2b", 0, 0, 0], ["In", "6g", 0.6355, 0, 0.25]], "relaxed_in": "r²SCAN", "starting_structure": "a calculated one from the Materials Project"}, "values": {"mean_charges_e": {"Zr": 1.0, "Ag": -0.81, "In": -1.4}, "charges_of_unlike_sites_e": {"Zr1": 0.78, "Zr2": 1.15}, "mean_basin_volumes_Å3": {"Zr": 18.2, "Ag": 22.6, "In": 27.9}}, "ground_state": {"method": "r²SCAN", "program": "our DFT code", "energy_above_hull_meV_per_atom": 30, "magnetic_order": "none"}, "run_times": {"this_property": ["Our DFT code, r²SCAN single point with Bader charges (18 atoms, 324 k-points): 14 s on 16 vCPUs (AMD EPYC)."]}}